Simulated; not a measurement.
{"formula": "BiGaTe", "space_group": "Cm", "property": "Raman spectrum", "method": {"name": "harmonic modes at Γ, from force constants by displacements in r²SCAN+rVV10, and Born charges and Raman tensors by perturbation theory in r²SCAN, with Placzek's formula for a powder's areas at 532 nm and 300 K, off resonance", "program": "The DFT code, with our own scripts for the modes, their symmetries and their areas", "known_error": "In our tests on 40 insulators, half of 110 measured Raman lines were met within 1.4%, and nine in ten within 7%; the line of largest area was the one that is measured strongest in 8 of 10 crystals (whose spectra we took from memory), and no efficiency was set against a measured one."}, "notes": ["Strongest means of largest area. Widths aren't calculated, and a narrow line may stand taller.", "Only a few kinds of bond are examined in naming a mode's motion, so it may also stretch others.", "Polar modes are given at their transverse frequencies, with only the Raman area that is scattered within about 15 cm⁻¹ of those. Their longitudinal and oblique waves scatter at other frequencies, and are left out of the lines, the total and the shares.", "The vibrations are calculated without spin–orbit coupling, which can shift them with such heavy atoms.", "Stability away from Γ wasn't calculated.", "The remaining notes are on the crystal's structure and ground state.", "The ground state's two gaps alone don't show whether spin–orbit coupling has inverted the bands.", "Without spin–orbit coupling, the gap in r²SCAN+rVV10 of a compound of Pb, Bi or Po can be far wider than the real one, as it is in PbTe and Bi₂Te₃.", "With spin–orbit coupling a gap in r²SCAN+rVV10 is usually too narrow, unless the bands are inverted, so it needn't be nearer the real one than the gap without."], "caution": "Some of these results are doubtful; see the notes after them.", "structure": {"cell": {"a": 16.307, "b": 4.151, "c": 6.856, "beta": 115.49}, "sites": [["Bi", "2a", 0, 0, 0], ["Bi", "2a", 0.4931, 0, 0.678], ["Ga", "2a", 0.1836, 0, 0.2512], ["Ga", "2a", 0.674, 0, 0.7872], ["Te", "2a", 0.2502, 0, 0.6809], ["Te", "2a", 0.7798, 0, 0.2101]], "relaxed_in": "r²SCAN+rVV10", "starting_structure": "a calculated one from the Alexandria database"}, "values": {"lines_allowed_by_symmetry": 15, "strongest_line_cm-1": 103, "strongest_line_percent_of_area": 64, "strongest_line_efficiency_1e-9_per_cm_per_sr": 22000, "total_efficiency_1e-9_per_cm_per_sr": 35000, "lines": [{"frequency_cm-1": 32, "symmetry": "A′", "area_percent_of_strongest": null, "kinetic_energy_and_motion": "Bi 50%, Te 31%, Ga 19%"}, {"frequency_cm-1": 42, "symmetry": "A″", "area_percent_of_strongest": null, "kinetic_energy_and_motion": "Bi 48%, Te 33%, Ga 18%"}, {"frequency_cm-1": 59, "symmetry": "A″", "area_percent_of_strongest": "<1", "kinetic_energy_and_motion": "Te 61%, Ga 39%"}, {"frequency_cm-1": 63, "symmetry": "A′", "area_percent_of_strongest": 6, "kinetic_energy_and_motion": "Bi 60%, Te 22%, Ga 18%"}, {"frequency_cm-1": 77, "symmetry": "A′", "area_percent_of_strongest": 12, "kinetic_energy_and_motion": "Te 75%, Ga 18%"}, {"frequency_cm-1": 103, "symmetry": "A′", "area_percent_of_strongest": 100, "kinetic_energy_and_motion": "Te 54%, Bi 42%"}, {"frequency_cm-1": 115, "symmetry": "A″", "area_percent_of_strongest": 2, "kinetic_energy_and_motion": "Bi 100%"}, {"frequency_cm-1": 123, "symmetry": "A′", "area_percent_of_strongest": 7, "kinetic_energy_and_motion": "Te 68%, Bi 24%"}, {"frequency_cm-1": 134, "symmetry": "A′", "area_percent_of_strongest": 23, "kinetic_energy_and_motion": "Bi 98%"}, {"frequency_cm-1": 166, "symmetry": "A″", "area_percent_of_strongest": "<1", "kinetic_energy_and_motion": "Ga 64%, Te 36%; stretches Ga–Te"}, {"frequency_cm-1": 173, "symmetry": "A″", "area_percent_of_strongest": "<1", "kinetic_energy_and_motion": "Ga 62%, Te 38%; stretches Ga–Te"}, {"frequency_cm-1": 175, "symmetry": "A′", "area_percent_of_strongest": "<1", "kinetic_energy_and_motion": "Ga 66%, Te 33%; stretches Ga–Te"}, {"frequency_cm-1": 193, "symmetry": "A′", "area_percent_of_strongest": 2, "kinetic_energy_and_motion": "Ga 77%, Te 23%; stretches Ga–Te"}, {"frequency_cm-1": 215, "symmetry": "A′", "area_percent_of_strongest": "<1", "kinetic_energy_and_motion": "Ga 75%, Te 17%; stretches Ga–Bi and Ga–Te"}, {"frequency_cm-1": 233, "symmetry": "A′", "area_percent_of_strongest": "<1", "kinetic_energy_and_motion": "Ga 81%; stretches Ga–Bi and Ga–Te"}], "optical_modes_by_where_symmetry_allows_them": {"Raman and infrared": "10A′ + 5A″"}, "mean_electronic_permittivity": 9.79}, "ground_state": {"method": "r²SCAN+rVV10", "program": "dft", "energy_above_hull_meV_per_atom": 52, "magnetic_order": "none"}, "notes_on_the_results": {"notes": ["Its lines under 50 cm⁻¹ aren't counted among the strongest, in the shares or in the efficiencies. They lie close to the laser's own line, and their areas go nearly as the inverse square of an unsure frequency. As calculated, and in percent of the strongest line above 50 cm⁻¹, those areas are 11 at 32 and 9 at 42 cm⁻¹.", "In the vibration at 103 cm⁻¹, with the largest move of an atom taken as 0.1 Å, the first-order changes of length include +0.02 to +0.04 Å for Ga–Te (2.66 to 2.69 Å long, and changing most at 2.69) and +0.06 to +0.09 Å for Ga–Bi (2.71 to 2.74 Å long, and changing most at 2.74).", "For the three strongest lines above 50 cm⁻¹, the sites with at least 15% of the kinetic energy are: Te2 (38%), Bi1 (25%), Bi2 (17%) and Te1 (16%) in the A′ line at 103 cm⁻¹; Bi2 (49%) and Bi1 (49%) in the A′ line at 134 cm⁻¹; Te1 (50%) and Te2 (24%) in the A′ line at 77 cm⁻¹. An element's sites are numbered in the structure's order.", "With a least direct gap of only 1.25 eV in r²SCAN+rVV10, the Raman strengths are rough, and in our test a gap of 1.2 eV gave ZnO the wrong strongest line. They grow fast as a gap narrows, so any error in the gap shows in them, and a laser of 2.33 eV that is near the real gap, or above it, gives other strengths, by resonance."]}, "run_times": {"this_property": ["r²SCAN+rVV10 finite-difference Γ-point phonons with their ground state (6 atoms, 135 k-points): 51 s on 16 vCPUs (AMD EPYC).", "r²SCAN DFPT permittivity and Born charges with their ground state (6 atoms, 135 k-points, 525-point k-mesh for the density and further k-points of its own for the field's response): 2.4 min on 16 vCPUs (Intel Xeon).", "r²SCAN DFPT Raman tensors and χ⁽²⁾ with their ground state (6 atoms, 48 k-points, 972-point k-mesh for the density and further k-points of its own for the field's response): 41 min on 16 vCPUs (Intel Xeon).", "Together these used 12 vCPU-hours."]}}